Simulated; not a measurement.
{"material": "β-Al₀.₂₅Ga₁.₇₅O₃/β-Ga₂O₃ on β-Ga₂O₃(010)", "family": "junctions of β-Ga₂O₃'s alloys", "design": {"substrate": "beta-Ga2O3", "face": "010", "first": "beta-Al0.25Ga1.75O3", "second": "beta-Ga2O3"}, "junction": "β-Al₀.₂₅Ga₁.₇₅O₃/β-Ga₂O₃ on β-Ga₂O₃(010)", "structure": "β-gallia", "substrate": "β-Ga₂O₃", "face": "(010)", "method": {"program": "dft", "version": "0.2.0 for most permittivities and relaxations of superlattices", "settings": "PAW at 520 eV. Each layer is relaxed in r²SCAN as a strained bulk crystal. Its band edges are those of a dielectric-dependent hybrid, which is PBE0 with its share of exact exchange set once to the inverse of the layer's electronic permittivity in r²SCAN. r²SCAN adds the shifts from a finer k-mesh and from spin–orbit coupling. The potentials at the atoms of an r²SCAN superlattice line up the two layers, whose middles are held while the interfaces relax, and the barriers are the mean of its two interfaces'."}, "check_against_measurements": {"summary": "The barrier for electrons was compared with 10 measured junctions of β-(Al,Ga)₂O₃ on β-Ga₂O₃ (Bhuiyan et al., 2020, 2021 and 2023; Wakabayashi et al., 2018), each a valence offset from photoemission plus measured gaps, with up to 52% Al, which was rounded to eighths. Its mean error was 0.07 eV in a value and 0.12 eV in a change between two junctions, but nine of the ten come from one laboratory and are uncertain by 0.15 to 0.2 eV, and four are on (100), which isn't offered here since its calculated value depends by up to 0.2 eV on where the alloy's cell is cut. The barrier for holes, on which the type of alignment rests, failed its check, and the face's effect, alloys with In or more Al, other substrates and the gaps are unchecked.", "properties": {"barrier for electrons": {"bar": "met", "least_change_taken_as_resolved": "0.2 eV"}}, "failed": {"barrier for holes": "an error in a change of 0.133 eV, against a bar of 0.06 and 0.125 for predicting no change"}}, "warnings": "An alloy is one small ordered cell, the interfaces are undoped, and the atoms don't vibrate. Whether a layer could be grown, or would relax its strain, separate or take another structure, is untested.", "definitions": "The barrier for electrons is the second layer's conduction edge less the first's, and that for holes is the first's valence edge less the second's. Of the four methods, the last is the result, and the only one that the check against measurements speaks of. The substrate only sets the lattice in the plane. Strain is positive under tension, against a lattice that in an alloy is interpolated linearly between calculated ones.", "barriers_from_the_first_layer_into_the_second_eV": {"r²SCAN": {"electrons": -0.204, "holes": 0.074}, "HSE06": {"electrons": -0.192, "holes": 0.071}, "dielectric-dependent hybrid": {"electrons": -0.221, "holes": 0.022}, "that hybrid with spin–orbit coupling": {"electrons": -0.221, "holes": 0.022}}, "calculated_alignment": "between straddling and staggered, as one barrier is under 0.1 eV", "layers": [{"material": "β-Al₀.₂₅Ga₁.₇₅O₃", "is_an_ordered_model_of_an_alloy": true, "strains_along_the_cell_vectors_in_the_plane_percent": [0.41, 0.46], "principal_strains_in_the_plane_percent": [0.41, 0.48], "strain_along_the_growth_percent": -0.43, "mean_bonds_A": {"Al–O": 1.945, "Ga–O": 1.997, "Ga–O in tetrahedra": 1.846}, "electronic_permittivity_r2scan": 3.67, "share_of_exact_exchange": 0.272, "orbitals_of_the_edges_r2scan": {"valence": {"O 2p": 0.985, "Ga 4p": 0.006, "Ga 3d": 0.006}, "conduction": {"O 2s": 0.312, "O 2p": 0.026, "Al 3s": 0.039, "Ga 4s": 0.607, "Ga 4p": 0.015}}, "gap_eV": {"r²SCAN": 3.154, "HSE06": 4.292, "dielectric-dependent hybrid": 5.239, "that hybrid with spin–orbit coupling": 5.24}, "structure_before_relaxing_A": {"symbols": ["O", "O", "O", "O", "O", "O", "O", "O", "O", "O", "O", "O", "Al", "Ga", "Ga", "Ga", "Ga", "Ga", "Ga", "Ga"], "cell": [[5.809, 0.0, 0.0], [-2.925066, 11.899769, 0.0], [0.0, 0.0, 3.014985]], "positions": [[0.156354, 1.963462, 0.0], [2.764431, 2.05866, 0.0], [0.04208, 5.902285, 0.0], [2.841854, 5.997484, 0.0], [0.119503, 9.841109, 0.0], [2.72758, 9.936307, 0.0], [4.304387, 0.047599, 1.507493], [1.582036, 3.891225, 1.507493], [4.190113, 3.986423, 1.507493], [-1.306179, 7.913346, 1.507493], [1.301898, 8.008545, 1.507493], [-1.420453, 11.85217, 1.507493], [2.990452, 4.045922, 0.0], [-0.106518, 7.853848, 0.0], [1.356015, 1.903963, 1.507493], [1.527919, 9.995806, 1.507493], [4.354899, 1.070979, 0.0], [-1.470965, 10.82879, 0.0], [-0.008432, 4.878905, 1.507493], [2.892366, 7.020864, 1.507493]]}, "structure_after_relaxing_A": {"symbols": ["O", "O", "O", "O", "O", "O", "O", "O", "O", "O", "O", "O", "Al", "Ga", "Ga", "Ga", "Ga", "Ga", "Ga", "Ga"], "cell": [[5.809, 0.0, 0.0], [-2.925066, 11.899769, 0.0], [0.0, 0.0, 3.009877]], "positions": [[0.160487, 1.993425, 0.0], [2.79136, 2.129432, 0.0], [0.03143, 5.880489, 0.0], [2.842587, 5.92308, 0.0], [0.115785, 9.829417, 0.0], [2.735962, 9.956781, 0.0], [4.311138, 0.058715, 1.504938], [1.615019, 3.909708, 1.504938], [4.132336, 4.01775, 1.504938], [-1.324289, 7.877501, 1.504938], [1.308981, 7.993755, 1.504938], [-1.411767, 11.883042, 1.504938], [2.973799, 4.062206, 0.0], [-0.103024, 7.811971, 0.0], [1.385064, 1.917858, 1.504938], [1.520453, 10.008525, 1.504938], [4.359147, 1.108296, 0.0], [-1.46156, 10.830242, 0.0], [-0.025392, 4.829126, 1.504938], [2.881826, 6.976373, 1.504938]]}}, {"material": "β-Ga₂O₃", "is_an_ordered_model_of_an_alloy": false, "strains_along_the_cell_vectors_in_the_plane_percent": [0.0, 0.0], "principal_strains_in_the_plane_percent": [0.0, 0.0], "strain_along_the_growth_percent": -0.0, "mean_bonds_A": {"Ga–O": 1.998, "Ga–O in tetrahedra": 1.844}, "electronic_permittivity_r2scan": 3.77, "share_of_exact_exchange": 0.265, "orbitals_of_the_edges_r2scan": {"valence": {"O 2p": 0.986, "Ga 4p": 0.005, "Ga 3d": 0.007}, "conduction": {"O 2s": 0.318, "O 2p": 0.009, "Ga 4s": 0.66, "Ga 4p": 0.012}}, "gap_eV": {"r²SCAN": 3.023, "HSE06": 4.17, "dielectric-dependent hybrid": 5.04, "that hybrid with spin–orbit coupling": 5.041}, "structure_before_relaxing_A": {"symbols": ["O", "O", "O", "O", "O", "O", "O", "O", "O", "O", "O", "O", "Ga", "Ga", "Ga", "Ga", "Ga", "Ga", "Ga", "Ga"], "cell": [[5.809, 0.0, 0.0], [-2.925066, 11.899769, 0.0], [0.0, 0.0, 3.039]], "positions": [[0.156354, 1.963462, 0.0], [2.764431, 2.05866, 0.0], [0.04208, 5.902285, 0.0], [2.841854, 5.997484, 0.0], [0.119503, 9.841109, 0.0], [2.72758, 9.936307, 0.0], [4.304387, 0.047599, 1.5195], [1.582036, 3.891225, 1.5195], [4.190113, 3.986423, 1.5195], [-1.306179, 7.913346, 1.5195], [1.301898, 8.008545, 1.5195], [-1.420453, 11.85217, 1.5195], [2.990452, 4.045922, 0.0], [-0.106518, 7.853848, 0.0], [1.356015, 1.903963, 1.5195], [1.527919, 9.995806, 1.5195], [4.354899, 1.070979, 0.0], [-1.470965, 10.82879, 0.0], [-0.008432, 4.878905, 1.5195], [2.892366, 7.020864, 1.5195]]}, "structure_after_relaxing_A": {"symbols": ["O", "O", "O", "O", "O", "O", "O", "O", "O", "O", "O", "O", "Ga", "Ga", "Ga", "Ga", "Ga", "Ga", "Ga", "Ga"], "cell": [[5.809, 0.0, 0.0], [-2.925066, 11.899769, 0.0], [0.0, 0.0, 3.038931]], "positions": [[0.15384, 1.95406, 0.0], [2.766487, 2.062662, 0.0], [0.036774, 5.905395, 0.0], [2.84716, 5.994374, 0.0], [0.117447, 9.837107, 0.0], [2.730094, 9.945709, 0.0], [4.309693, 0.04449, 1.519465], [1.57998, 3.887223, 1.519465], [4.192627, 3.995825, 1.519465], [-1.308693, 7.903944, 1.519465], [1.303954, 8.012546, 1.519465], [-1.425759, 11.855279, 1.519465], [2.983887, 4.061075, 0.0], [-0.099953, 7.838694, 0.0], [1.36258, 1.88881, 1.519465], [1.521354, 10.01096, 1.519465], [4.352297, 1.077577, 0.0], [-1.468363, 10.822192, 0.0], [-0.00583, 4.872308, 1.519465], [2.889764, 7.027461, 1.519465]]}}], "superlattice": {"thicknesses_A": {"β-Al₀.₂₅Ga₁.₇₅O₃": 10.5, "β-Ga₂O₃": 10.6}, "atoms_held": [2, 5, 9, 12, 16, 19, 22, 25, 29, 32, 36, 39, 44, 47, 50, 53, 58, 61, 64, 67, 71, 74, 78, 81, 85, 88, 93, 96, 100, 103, 107, 110, 113, 116, 121, 124, 127, 130, 135, 138], "structure_before_relaxing_A": {"symbols": ["O", "O", "O", "O", "O", "O", "O", "O", "O", "O", "O", "O", "O", "O", "O", "O", "O", "O", "O", "O", "O", "O", "O", "O", "O", "O", "O", "O", "O", "O", "O", "O", "O", "O", "O", "O", "O", "O", "O", "O", "O", "O", "Al", "Al", "Al", "Al", "Ga", "Ga", "Ga", "Ga", "Ga", "Ga", "Ga", "Ga", "Ga", "Ga", "Ga", "Ga", "Ga", "Ga", "Ga", "Ga", "Ga", "Ga", "Ga", "Ga", "Ga", "Ga", "Ga", "Ga", "O", "O", "O", "O", "O", "O", "O", "O", "O", "O", "O", "O", "O", "O", "O", "O", "O", "O", "O", "O", "O", "O", "O", "O", "O", "O", "O", "O", "O", "O", "O", "O", "O", "O", "O", "O", "O", "O", "O", "O", "O", "O", "Ga", "Ga", "Ga", "Ga", "Ga", "Ga", "Ga", "Ga", "Ga", "Ga", "Ga", "Ga", "Ga", "Ga", "Ga", "Ga", "Ga", "Ga", "Ga", "Ga", "Ga", "Ga", "Ga", "Ga", "Ga", "Ga", "Ga", "Ga"], "cell": [[5.809, 0.0, 0.0], [-2.925066, 11.899769, 0.0], [0.0, 0.0, 21.170828]], "positions": [[0.160487, 1.993425, 0.0], [0.160487, 1.993425, 3.009877], [0.160487, 1.993425, 6.019754], [0.160487, 1.993425, 9.029631], [2.79136, 2.129432, 3.009877], [2.79136, 2.129432, 6.019754], [2.79136, 2.129432, 9.029631], [0.03143, 5.880489, 0.0], [0.03143, 5.880489, 3.009877], [0.03143, 5.880489, 6.019754], [0.03143, 5.880489, 9.029631], [2.842587, 5.92308, 3.009877], [2.842587, 5.92308, 6.019754], [2.842587, 5.92308, 9.029631], [0.115785, 9.829417, 0.0], [0.115785, 9.829417, 3.009877], [0.115785, 9.829417, 6.019754], [0.115785, 9.829417, 9.029631], [2.735962, 9.956781, 3.009877], [2.735962, 9.956781, 6.019754], [2.735962, 9.956781, 9.029631], [4.311138, 0.058715, 1.504938], [4.311138, 0.058715, 4.514815], [4.311138, 0.058715, 7.524692], [1.615019, 3.909708, 1.504938], [1.615019, 3.909708, 4.514815], [1.615019, 3.909708, 7.524692], [1.615019, 3.909708, 10.534569], [4.132336, 4.01775, 1.504938], [4.132336, 4.01775, 4.514815], [4.132336, 4.01775, 7.524692], [-1.324289, 7.877501, 1.504938], [-1.324289, 7.877501, 4.514815], [-1.324289, 7.877501, 7.524692], [-1.324289, 7.877501, 10.534569], [1.308981, 7.993755, 1.504938], [1.308981, 7.993755, 4.514815], [1.308981, 7.993755, 7.524692], [-1.411767, 11.883042, 1.504938], [-1.411767, 11.883042, 4.514815], [-1.411767, 11.883042, 7.524692], [-1.411767, 11.883042, 10.534569], [2.973799, 4.062206, 0.0], [2.973799, 4.062206, 3.009877], [2.973799, 4.062206, 6.019754], [2.973799, 4.062206, 9.029631], [-0.103024, 7.811971, 3.009877], [-0.103024, 7.811971, 6.019754], [-0.103024, 7.811971, 9.029631], [1.385064, 1.917858, 1.504938], [1.385064, 1.917858, 4.514815], [1.385064, 1.917858, 7.524692], [1.520453, 10.008525, 1.504938], [1.520453, 10.008525, 4.514815], [1.520453, 10.008525, 7.524692], [1.520453, 10.008525, 10.534569], [4.359147, 1.108296, 0.0], [4.359147, 1.108296, 3.009877], [4.359147, 1.108296, 6.019754], [4.359147, 1.108296, 9.029631], [-1.46156, 10.830242, 3.009877], [-1.46156, 10.830242, 6.019754], [-1.46156, 10.830242, 9.029631], [-0.025392, 4.829126, 1.504938], [-0.025392, 4.829126, 4.514815], [-0.025392, 4.829126, 7.524692], [2.881826, 6.976373, 1.504938], [2.881826, 6.976373, 4.514815], [2.881826, 6.976373, 7.524692], [2.881826, 6.976373, 10.534569], [0.15384, 1.95406, 12.054035], [0.15384, 1.95406, 15.092966], [0.15384, 1.95406, 18.131897], [2.766487, 2.062662, 12.054035], [2.766487, 2.062662, 15.092966], [2.766487, 2.062662, 18.131897], [2.766487, 2.062662, 0.0], [0.036774, 5.905395, 12.054035], [0.036774, 5.905395, 15.092966], [0.036774, 5.905395, 18.131897], [2.84716, 5.994374, 12.054035], [2.84716, 5.994374, 15.092966], [2.84716, 5.994374, 18.131897], [2.84716, 5.994374, 0.0], [0.117447, 9.837107, 12.054035], [0.117447, 9.837107, 15.092966], [0.117447, 9.837107, 18.131897], [2.730094, 9.945709, 12.054035], [2.730094, 9.945709, 15.092966], [2.730094, 9.945709, 18.131897], [2.730094, 9.945709, 0.0], [4.309693, 0.04449, 10.534569], [4.309693, 0.04449, 13.5735], [4.309693, 0.04449, 16.612431], [4.309693, 0.04449, 19.651362], [1.57998, 3.887223, 13.5735], [1.57998, 3.887223, 16.612431], [1.57998, 3.887223, 19.651362], [4.192627, 3.995825, 10.534569], [4.192627, 3.995825, 13.5735], [4.192627, 3.995825, 16.612431], [4.192627, 3.995825, 19.651362], [-1.308693, 7.903944, 13.5735], [-1.308693, 7.903944, 16.612431], [-1.308693, 7.903944, 19.651362], [1.303954, 8.012546, 10.534569], [1.303954, 8.012546, 13.5735], [1.303954, 8.012546, 16.612431], [1.303954, 8.012546, 19.651362], [-1.425759, 11.855279, 13.5735], [-1.425759, 11.855279, 16.612431], [-1.425759, 11.855279, 19.651362], [2.983887, 4.061075, 12.054035], [2.983887, 4.061075, 15.092966], [2.983887, 4.061075, 18.131897], [-0.099953, 7.838694, 12.054035], [-0.099953, 7.838694, 15.092966], [-0.099953, 7.838694, 18.131897], [-0.099953, 7.838694, 0.0], [1.36258, 1.88881, 10.534569], [1.36258, 1.88881, 13.5735], [1.36258, 1.88881, 16.612431], [1.36258, 1.88881, 19.651362], [1.521354, 10.01096, 13.5735], [1.521354, 10.01096, 16.612431], [1.521354, 10.01096, 19.651362], [4.352297, 1.077577, 12.054035], [4.352297, 1.077577, 15.092966], [4.352297, 1.077577, 18.131897], [-1.468363, 10.822192, 12.054035], [-1.468363, 10.822192, 15.092966], [-1.468363, 10.822192, 18.131897], [-1.468363, 10.822192, 0.0], [-0.00583, 4.872308, 10.534569], [-0.00583, 4.872308, 13.5735], [-0.00583, 4.872308, 16.612431], [-0.00583, 4.872308, 19.651362], [2.889764, 7.027461, 13.5735], [2.889764, 7.027461, 16.612431], [2.889764, 7.027461, 19.651362]]}, "structure_after_relaxing_A": {"symbols": ["O", "O", "O", "O", "O", "O", "O", "O", "O", "O", "O", "O", "O", "O", "O", "O", "O", "O", "O", "O", "O", "O", "O", "O", "O", "O", "O", "O", "O", "O", "O", "O", "O", "O", "O", "O", "O", "O", "O", "O", "O", "O", "Al", "Al", "Al", "Al", "Ga", "Ga", "Ga", "Ga", "Ga", "Ga", "Ga", "Ga", "Ga", "Ga", "Ga", "Ga", "Ga", "Ga", "Ga", "Ga", "Ga", "Ga", "Ga", "Ga", "Ga", "Ga", "Ga", "Ga", "O", "O", "O", "O", "O", "O", "O", "O", "O", "O", "O", "O", "O", "O", "O", "O", "O", "O", "O", "O", "O", "O", "O", "O", "O", "O", "O", "O", "O", "O", "O", "O", "O", "O", "O", "O", "O", "O", "O", "O", "O", "O", "Ga", "Ga", "Ga", "Ga", "Ga", "Ga", "Ga", "Ga", "Ga", "Ga", "Ga", "Ga", "Ga", "Ga", "Ga", "Ga", "Ga", "Ga", "Ga", "Ga", "Ga", "Ga", "Ga", "Ga", "Ga", "Ga", "Ga", "Ga"], "cell": [[5.809, 0.0, 0.0], [-2.925066, 11.899769, 0.0], [0.0, 0.0, 21.170828]], "positions": [[0.160127, 1.971061, -0.008421], [0.161799, 1.988398, 3.005833], [0.160487, 1.993425, 6.019754], [0.160443, 1.973438, 9.030806], [2.791363, 2.128604, 3.006154], [2.79136, 2.129432, 6.019754], [2.787927, 2.12127, 9.027133], [0.034886, 5.895528, -0.001612], [0.031142, 5.881526, 3.00853], [0.03143, 5.880489, 6.019754], [0.036206, 5.896239, 9.02474], [2.840811, 5.924541, 3.007123], [2.842587, 5.92308, 6.019754], [2.843386, 5.929744, 9.035376], [0.115279, 9.831057, -0.008899], [0.115344, 9.828757, 3.008035], [0.115785, 9.829417, 6.019754], [0.116011, 9.832222, 9.031633], [2.734582, 9.958298, 3.006973], [2.735962, 9.956781, 6.019754], [2.733848, 9.951804, 9.035668], [4.309081, 0.055867, 1.498468], [4.311138, 0.058715, 4.514815], [4.310448, 0.056953, 7.524887], [1.611467, 3.90922, 1.501963], [1.615019, 3.909708, 4.514815], [1.61333, 3.909702, 7.523232], [1.598373, 3.898108, 10.491569], [4.130001, 4.022903, 1.507955], [4.132336, 4.01775, 4.514815], [4.132165, 4.020676, 7.518069], [-1.325882, 7.880008, 1.50028], [-1.324289, 7.877501, 4.514815], [-1.325609, 7.88126, 7.524655], [-1.316735, 7.889871, 10.541406], [1.309045, 7.996727, 1.500186], [1.308981, 7.993755, 4.514815], [1.309479, 7.996563, 7.524449], [-1.412586, 11.875944, 1.497622], [-1.411767, 11.883042, 4.514815], [-1.412675, 11.877433, 7.527598], [-1.418216, 11.869343, 10.546462], [2.9655, 4.059955, 0.012661], [2.973226, 4.061886, 3.012058], [2.973799, 4.062206, 6.019754], [2.966459, 4.059642, 9.010752], [-0.104143, 7.813563, 3.007809], [-0.103024, 7.811971, 6.019754], [-0.102492, 7.823601, 9.029013], [1.382893, 1.91071, 1.497933], [1.385064, 1.917858, 4.514815], [1.383543, 1.910927, 7.526726], [1.521477, 10.008764, 1.498927], [1.520453, 10.008525, 4.514815], [1.521149, 10.009803, 7.525517], [1.520866, 10.009184, 10.544942], [4.352871, 1.100442, -0.012127], [4.358627, 1.104783, 3.005669], [4.359147, 1.108296, 6.019754], [4.353905, 1.101749, 9.034429], [-1.461734, 10.830076, 3.007738], [-1.46156, 10.830242, 6.019754], [-1.464773, 10.826914, 9.034876], [-0.02747, 4.834872, 1.500141], [-0.025392, 4.829126, 4.514815], [-0.026226, 4.833234, 7.526166], [2.880772, 6.976732, 1.500187], [2.881826, 6.976373, 4.514815], [2.88159, 6.978102, 7.524525], [2.885701, 7.000249, 10.530866], [0.154882, 1.973195, 12.055274], [0.15384, 1.95406, 15.092966], [0.154207, 1.969144, 18.133948], [2.771369, 2.071013, 12.052883], [2.766487, 2.062662, 15.092966], [2.770649, 2.070728, 18.134696], [2.787374, 2.121517, -0.004999], [0.031217, 5.888307, 12.049286], [0.036774, 5.905395, 15.092966], [0.029265, 5.890006, 18.140874], [2.8451, 5.98584, 12.06079], [2.84716, 5.994374, 15.092966], [2.843778, 5.987291, 18.12644], [2.841776, 5.930186, -0.013005], [0.11711, 9.833595, 12.055558], [0.117447, 9.837107, 15.092966], [0.116332, 9.832928, 18.134857], [2.732256, 9.950591, 12.059909], [2.730094, 9.945709, 15.092966], [2.730052, 9.951297, 18.130271], [2.73299, 9.952763, -0.013215], [4.310804, 0.051153, 10.541988], [4.310575, 0.045616, 13.573912], [4.309693, 0.04449, 16.612431], [4.308944, 0.050748, 19.649501], [1.583051, 3.886866, 13.57208], [1.57998, 3.887223, 16.612431], [1.595964, 3.897638, 19.698484], [4.162636, 4.007435, 10.476856], [4.193252, 3.991843, 13.568415], [4.192627, 3.995825, 16.612431], [4.159552, 4.00976, 19.712314], [-1.307298, 7.900244, 13.573132], [-1.308693, 7.903944, 16.612431], [-1.31773, 7.888624, 19.650082], [1.306628, 8.002542, 10.541841], [1.303686, 8.009754, 13.572846], [1.303954, 8.012546, 16.612431], [1.30576, 8.001988, 19.649564], [-1.42448, 11.860827, 13.576384], [-1.425759, 11.855279, 16.612431], [-1.418765, 11.868678, 19.64563], [2.994572, 4.062281, 12.036274], [2.983887, 4.061075, 15.092966], [2.992878, 4.062572, 18.149115], [-0.1007, 7.826157, 12.053163], [-0.099953, 7.838694, 15.092966], [-0.102614, 7.827844, 18.136106], [-0.104098, 7.823399, -0.006054], [1.374156, 1.903605, 10.541477], [1.364741, 1.895719, 13.576029], [1.36258, 1.88881, 16.612431], [1.372647, 1.903981, 19.650023], [1.520863, 10.009235, 13.573944], [1.521354, 10.01096, 16.612431], [1.520402, 10.008169, 19.647005], [4.35851, 1.083021, 12.058903], [4.352297, 1.077577, 15.092966], [4.356828, 1.080095, 18.130367], [-1.465004, 10.825341, 12.059172], [-1.468363, 10.822192, 15.092966], [-1.466119, 10.823722, 18.132764], [-1.464961, 10.827687, -0.011536], [-0.014701, 4.84986, 10.530455], [-0.004088, 4.867508, 13.575472], [-0.00583, 4.872308, 16.612431], [-0.016551, 4.85114, 19.661246], [2.89013, 7.02516, 13.573766], [2.889764, 7.027461, 16.612431], [2.884419, 6.998464, 19.659783]]}}, "run_times": ["r²SCAN relaxation of a strained layer in the DFT code, 2 runs (20 atoms): 43 to 64 s each on 16 vCPUs (AMD EPYC, Intel Xeon).", "r²SCAN bands and permittivity of a strained layer in the DFT code, 2 runs (20 atoms): 416 to 545 s each on 16 vCPUs (AMD EPYC, Intel Xeon).", "r²SCAN, HSE06, dielectric-dependent hybrid and spin–orbit levels of a strained layer in the DFT code, 2 runs (20 atoms): 74 to 196 s each on 16 vCPUs (AMD EPYC, Intel Xeon).", "r²SCAN relaxation of the superlattice (140 atoms): 355 s on 16 vCPUs (AMD EPYC)."]}